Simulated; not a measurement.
{"formula": "YCuSe2", "space_group": "C2/m", "property": "point defect", "of": {"defect": "Cu on Y's site"}, "method": {"name": "DD-RSH-CAM supercell at one k-point, with the atoms held where r²SCAN left them after a search in PBEsol, and corrected for its size", "program": "VASP 6.6.1, with our DFT code for the band gap and the permittivities, and pydefect 0.10.1 for the correction"}, "notes": ["Charges from 0 to −4 were calculated, in a supercell of 48 atoms whose images lie 9.6 Å apart. There, at one mean-value k-point, away from Γ, VASP relaxed 16 defect structures with PBEsol, and then, with r²SCAN, the best at each charge that the defect held. A relaxation stops, often at its first step in the second functional, once it is predicted to gain under 4 meV more in the first or 8 meV in the second, and that gain is counted. One that runs out of steps may have up to 50 meV left. The size correction (after Kumagai and Oba) uses a static permittivity of 11.2 to 15.9 by axis.", "Where Cu has a partly filled d or f shell, its levels are less sure, since its structures and spins come from semilocal functionals, and a hybrid too can misplace such a shell.", "Only the nearest neighbours are listed, so longer bonds may be left out.", "The remaining notes are on the crystal's structure and ground state.", "r²SCAN puts Cu's and Ag's filled d levels too high, so such a compound's gap is typically 0.6 to 1.1 eV too narrow, and can close."], "caution": "Some of these results are doubtful; see the notes after them.", "values": {"host_band_gap_eV": 2.24, "stable_charges": [0, -1, -2], "further_charges_may_be_stable": true, "transition_levels": [{"charges": "0/-1", "above_valence_band_eV": null, "below_conduction_band_eV": null}, {"charges": "-1/-2", "above_valence_band_eV": 0.82, "below_conduction_band_eV": 1.42}]}, "structure": {"cell": {"a": 14.556, "b": 4.07, "c": 7.088, "beta": 117.98}, "sites": [["Y", "4i", 0.2496, 0, 0.255], ["Cu", "4i", 0.0642, 0, 0.4056], ["Se", "4i", 0.1267, 0, 0.7954], ["Se", "4i", 0.3805, 0, 0.7058]], "relaxed_in": "r²SCAN", "starting_structure": "a guess, made by putting other elements into another crystal's structure, and relaxing or resizing it with learned potentials"}, "ground_state": {"method": "r²SCAN", "program": "our DFT code", "energy_above_hull_meV_per_atom": 3, "magnetic_order": "none"}, "notes_on_the_results": {"notes": ["VASP then ran DD-RSH-CAM on four of the defect's structures and on the perfect cell, with the atoms held. Those are the states that were stable in r²SCAN or might become so, with any other spin that lay lowest in PBEsol but that neither of the two could hold, and the hybrid hasn't tested any other charge. The valence-band top is the perfect cell's highest level, moved by r²SCAN's step from its k-point to the true top, and the gap of 2.2 eV is DD-RSH-CAM's by our DFT code. DD-RSH-CAM's share of exact exchange falls from 100% at short range to 12% at long range, which is the inverse of the crystal's electronic permittivity, and is half way between at 0.4 Å. In our tests DD-RSH-CAM gives Cu₂O its measured gap, but makes those of CuCl, CuBr and CuI 0.5 to 0.8 eV too wide.", "As the Fermi level rises through the gap, the defect's charge goes from 0 to −1, then −2. (0/−1) isn't settled: at a charge of 0, a further hole may well be held like the one before it, but this method can't show by how much. (−1/−2) lies 0.82 eV above the valence-band top and 1.42 eV below the conduction-band bottom. It isn't known whether the defect can turn positive.", "Counting from the valence-band top, the study from r²SCAN's energies, in HSE06's gap of 2.0 eV, has (0/−1) not settled; (−1/−2) at 0.69 eV. That puts (−1/−2) 1.28 eV below HSE06's conduction-band bottom.", "At a charge of −2, it has 3 Se at 2.41 Å and 2 Cu at 2.53 Å, where Y had 6 Se at 2.85 to 2.89 Å and 3 Cu at 3.34 Å (of which 1 Cu is now 4.44 Å away and 3 Se are now 3.86 to 3.95 Å away), and lies 1.5 Å off the site. At a charge of −1, with one unpaired electron and 77% of the atoms' spin on one Cu, it has 3 Se at 2.36 to 2.40 Å and 2 Cu at 2.53 Å, where Y had 6 Se at 2.85 to 2.89 Å and 3 Cu at 3.34 Å (of which 1 Cu is now 4.42 Å away and 3 Se are now 3.82 to 3.91 Å away), and lies 1.4 Å off the site.", "In DD-RSH-CAM some of the charge is in a band at a charge of 0, so that state is left out.", "These further numbers aren't settled. A state at a charge of 0 isn't counted, since some of the charge is in a band. If it is counted, then by DD-RSH-CAM's own states, at 0, −1 and −2, (0/−1) lies 0.14 eV above the valence-band top. The energy of so spread a hole depends on the cell. At its one k-point, the perfect crystal's highest filled level lies 0.22 eV below the valence-band top, and the hole gains up to 0.22 eV by exchange with itself."], "on_the_method": {"known_error": "This sort of defect wasn't checked systematically, but donors' levels deeper than 0.1 eV were 0.4 eV from measured ones on average, and anion vacancies' 0.2 eV."}}, "run_times": {"this_property": ["Our DFT code, r²SCAN DFPT permittivity and Born charges with their ground state (8 atoms, 135 k-points, further k-points of its own for the field's response): 52 s on 16 vCPUs (AMD EPYC).", "Our DFT code, RPA@r²SCAN dielectric matrix at one q-point with its ground state (8 atoms, 4 k-points, 773 empty bands, 150 eV screening cutoff): 20 s on 16 vCPUs (Intel Xeon).", "Our DFT code, DD-RSH-CAM single point (8 atoms, 108 k-points): 91 s on 16 vCPUs (Intel Xeon).", "Our DFT code, DD-RSH-CAM's screened stand-in single point with band energies (8 atoms, 108 k-points, bands at 2 k-points): 2.4 min on 16 vCPUs (Intel Xeon).", "Our DFT code, r²SCAN single point (8 atoms, 48 k-points): 8 s on 4 vCPUs (Intel Xeon).", "Our DFT code, HSE06 single point with band energies (8 atoms, 108 k-points, bands at 2 k-points): 66 s on 16 vCPUs (AMD EPYC).", "Our DFT code, r²SCAN single point with band energies (8 atoms, 108 k-points, bands at 4 k-points): 11 s on 4 vCPUs (Intel Xeon).", "Our DFT code, r²SCAN DFPT Γ-point phonons, permittivity and Born charges with their ground state (8 atoms, 135 k-points, further k-points of its own for the field's response): 59 s on 16 vCPUs (AMD EPYC).", "pydefect, finite-size charge corrections, 23 runs: 2 to 4 s each on 4 vCPUs, summing to 54 s.", "Its runs, timed or not, include those on the perfect crystal, and the semilocal search for the defect's structures."]}}